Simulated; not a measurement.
{"material": "amorphous SiO₂/largely crystalline HfO₂ with an oxide layer of 50% Mg and 50% Y", "family": "dipole layers between amorphous silica and largely crystalline hafnia", "design": {"dopant": "Mg", "codopant": "Y", "share": 50}, "added_cations_1e14_per_cm2": {"Mg": 3.63, "Y": 3.63}, "method": "Learned potentials made this structure. NEP89 quenched the two films, and PET-MAD relaxed them, and then, with every mass set to 25 u, melted the middle of the stack at 5000 K, held it at 3200 K for 4.5 ps, cooled it to 1400 K in 9 ps and then to 100 K, and relaxed it. r²SCAN at 500 eV (PAW, Γ point, dipole correction) then relaxed it for up to 12 steps, towards 0.12 eV/Å. Atoms tagged 0 stayed where the potentials put them, and those tagged 2 moved as one body. The undoped stacks' and crystalline oxides' values were calculated beforehand in the DFT code, with the same PAW files. A threshold shift is the vacuum step of a blank, which is the same stack with a layer of HfO₂, less this stack's.", "check_against_measurements": "This method missed its check: for six elements, differences between mean shifts were 0.32 V off, where 0.25 was allowed and predicting no change gives 0.44. That supports a large change's direction, and not its size. The other quantities are unchecked. Measured with Y alone, in other stacks: −0.14 V for 0.1 nm of its oxide, and −0.22 V for 0.7 nm (Zheng et al., IEEE Transactions on Electron Devices, 2022).", "limits": "There is no silicon channel, gate metal or fixed charge, and the layer was put at the interface by hand. The potentials have no explicit long-range electrostatics. PET-MAD's energies favour large dipoles more than r²SCAN's do, so it probably exaggerates differences between layers. The slab's free faces can set its gap. The melt's height is fixed by an assumed volume for each oxide, which the added thickness mostly repeats.", "note": "This is one small glass. Its step scatters from glass to glass by 0.6 to 1.2 V, depending on the layer, so only the mean of many is a prediction. A state's shares are as the DFT code divides it among the atoms, and another division would give other shares.", "zero_of_the_shifts": "The blank only adds HfO₂ to HfO₂, which should shift nothing, yet its vacuum step lies 0.26 ± 0.05 V from that of the stack with no layer, for an unknown cause. So the zero of these shifts is unsure by about that much, and those from the blank were mostly more negative than the measured ones.", "threshold_shift_of_all_cells_V": {"mean": -0.422, "standard_error": 0.072, "cells": 128, "mean_from_the_stack_with_no_layer": -0.158}, "r2SCAN": {"vacuum_step_hafnia_less_silica_eV": -0.054, "slab_gap_eV": 3.898, "highest_filled_state_shares": {"Si": 0.0, "O": 0.96, "Hf": 0.04, "Mg": 0.0, "Y": 0.0}, "lowest_empty_state_shares": {"Si": 0.12, "O": 0.56, "Hf": 0.23, "Mg": 0.04, "Y": 0.06}, "threshold_shift_V": -1.921, "largest_force_left_eV_per_angstrom": 0.09, "dopants": {"Mg": {"effective_coordination_number": 4.25, "oxygen_bond_angstrom": 2.021, "share_of_its_oxygens_on_Si": 0.73, "share_of_its_oxygens_on_Hf": 0.6}, "Y": {"effective_coordination_number": 5.41, "oxygen_bond_angstrom": 2.264, "share_of_its_oxygens_on_Si": 0.55, "share_of_its_oxygens_on_Hf": 0.55}}, "Si_O_Si_bridges": 36, "oxygens_on_one_Si": 24, "O_O_bonds": 0}, "structure_from_the_learned_potentials": {"cell_angstrom": [10.5, 10.5, 29.0], "elements": "Si Si O O O Si O Si Si O O Si O O Si O O O O O O Si O O Si Si Si Si O O O Si O O O O Si O Si O O O O O Si O O O Si O O Si O Si O O Si O O O Si O Si O O O O O Si O Si O O O O Hf O Hf O Hf O O Hf O Hf Hf O O Hf O O O Hf O Hf O Hf O O O Hf O Hf O Hf Hf O Hf O O O O O O O O O O O O Hf O O O O Hf Hf O O Hf O O O Hf Hf Hf O Hf O O Hf O O O O O Mg O Y Y O O Mg O O Y O Mg Mg O Y O", "tags": "011011000100011110110110101111011001110111111100100100111010000011000100212111112222122221121212211111221112212111212121221212121222212221112211111111111111111111", "positions_angstrom": [[5.265, 9.789, 6.386], [7.565, 5.752, 9.412], [2.239, 6.846, 12.84], [4.364, 3.748, 6.791], [8.694, 5.351, 10.553], [2.115, 5.365, 12.203], [2.082, 4.79, 7.442], [4.171, 7.804, 8.4], [0.012, 1.104, 7.113], [4.283, 7.854, 14.292], [4.382, 6.175, 8.119], [0.307, 8.926, 6.122], [2.952, 1.602, 7.596], [0.334, 9.059, 18.07], [7.369, 8.25, 10.703], [8.318, 0.355, 12.863], [1.3, 4.406, 13.285], [5.263, 8.869, 7.764], [10.128, 3.338, 11.537], [6.729, 6.999, 14.941], [6.665, 4.502, 8.912], [3.015, 9.458, 10.778], [1.783, 2.913, 9.354], [0.81, 10.486, 6.225], [3.462, 6.915, 15.43], [8.231, 9.89, 6.358], [1.232, 8.184, 12.767], [6.984, 5.447, 14.419], [3.574, 4.737, 11.997], [4.189, 2.021, 16.802], [0.596, 0.721, 8.611], [7.521, 0.174, 14.235], [9.835, 3.261, 14.318], [3.448, 6.298, 5.75], [4.139, 8.991, 5.46], [7.172, 7.975, 12.283], [4.085, 0.417, 16.659], [7.664, 2.231, 9.978], [2.056, 1.378, 8.929], [1.582, 8.82, 11.265], [8.949, 8.342, 10.016], [10.309, 7.555, 13.176], [6.628, 6.956, 10.017], [4.58, 2.64, 13.448], [10.168, 4.646, 10.528], [1.064, 1.666, 13.043], [1.498, 8.148, 5.33], [10.365, 4.466, 8.918], [0.275, 3.071, 13.046], [6.758, 9.815, 5.7], [2.825, 8.132, 7.541], [6.349, 3.109, 9.74], [8.307, 6.558, 8.211], [2.994, 7.885, 5.934], [3.833, 8.284, 9.924], [2.759, 0.341, 9.939], [4.917, 3.911, 12.529], [8.932, 0.849, 6.75], [6.826, 9.733, 10.454], [9.318, 9.075, 5.432], [3.603, 5.219, 7.011], [0.397, 2.699, 7.003], [4.455, 2.186, 7.398], [5.073, 0.924, 6.561], [5.648, 3.459, 11.152], [1.03, 5.454, 10.976], [5.297, 2.321, 8.797], [10.45, 8.149, 7.54], [1.056, 3.74, 8.111], [3.981, 9.838, 12.016], [9.045, 8.014, 8.369], [8.076, 9.159, 7.792], [2.076, 5.692, 23.61], [1.602, 9.365, 13.774], [9.071, 5.692, 23.606], [9.194, 9.234, 16.821], [7.98, 9.286, 15.096], [3.783, 5.323, 19.248], [2.146, 4.309, 20.029], [6.936, 7.266, 19.68], [9.064, 2.882, 23.666], [2.07, 0.441, 23.616], [0.322, 1.733, 23.244], [0.326, 0.48, 21.66], [1.459, 0.604, 14.703], [9.078, 9.571, 22.146], [9.076, 0.443, 23.618], [0.322, 3.206, 21.858], [3.823, 6.982, 23.242], [0.394, 2.013, 18.634], [4.57, 4.327, 17.687], [5.573, 8.132, 23.669], [7.313, 0.071, 19.294], [5.569, 0.441, 23.602], [0.972, 7.102, 17.707], [7.331, 0.474, 21.66], [2.074, 4.319, 22.138], [5.484, 4.397, 20.093], [5.624, 10.337, 16.715], [10.237, 4.448, 16.774], [7.284, 3.705, 19.474], [6.985, 4.538, 15.734], [9.069, 4.317, 22.14], [7.309, 5.728, 21.66], [0.427, 4.177, 18.961], [3.722, 8.839, 19.304], [1.661, 2.38, 15.824], [5.566, 4.321, 22.142], [2.076, 2.884, 23.667], [5.67, 9.477, 19.953], [2.073, 8.134, 23.668], [4.379, 7.548, 16.678], [1.861, 7.096, 15.782], [5.034, 7.065, 19.458], [7.328, 8.452, 21.857], [8.656, 0.448, 17.777], [5.568, 5.69, 23.62], [9.162, 3.946, 20.071], [3.811, 0.472, 21.655], [3.565, 5.299, 15.179], [5.574, 9.563, 22.139], [5.566, 2.882, 23.667], [10.339, 6.076, 18.867], [3.824, 8.448, 21.849], [7.424, 5.696, 18.702], [3.818, 1.732, 23.236], [3.076, 3.795, 16.417], [3.82, 3.196, 21.841], [7.57, 8.567, 18.241], [7.322, 6.981, 23.244], [0.326, 8.452, 21.847], [0.328, 5.729, 21.655], [7.316, 3.202, 21.847], [0.354, 0.176, 19.443], [0.326, 6.985, 23.238], [2.075, 9.57, 22.14], [3.828, 5.725, 21.658], [5.733, 8.572, 15.602], [8.079, 3.333, 17.662], [9.085, 9.934, 20.094], [7.319, 1.735, 23.238], [9.078, 8.132, 23.67], [2.614, 7.211, 18.935], [6.53, 1.85, 19.017], [2.068, 4.96, 17.678], [5.958, 10.068, 13.956], [5.273, 8.522, 12.652], [7.577, 1.453, 15.218], [10.488, 5.599, 14.813], [6.333, 2.605, 16.609], [3.457, 0.203, 15.152], [9.656, 7.214, 16.4], [4.415, 0.729, 13.381], [8.514, 5.693, 13.92], [3.313, 10.092, 17.8], [9.725, 2.274, 16.42], [2.06, 9.738, 20.049], [8.444, 7.702, 13.715], [8.446, 5.304, 17.099], [5.927, 4.978, 13.278], [8.486, 0.512, 10.752], [10.354, 0.127, 15.755]]}, "structure_after_r2SCAN": {"cell_angstrom": [10.5, 10.5, 29.0], "elements": "Si Si O O O Si O Si Si O O Si O O Si O O O O O O Si O O Si Si Si Si O O O Si O O O O Si O Si O O O O O Si O O O Si O O Si O Si O O Si O O O Si O Si O O O O O Si O Si O O O O Hf O Hf O Hf O O Hf O Hf Hf O O Hf O O O Hf O Hf O Hf O O O Hf O Hf O Hf Hf O Hf O O O O O O O O O O O O Hf O O O O Hf Hf O O Hf O O O Hf Hf Hf O Hf O O Hf O O O O O Mg O Y Y O O Mg O O Y O Mg Mg O Y O", "tags": "011011000100011110110110101111011001110111111100100100111010000011000100212111112222122221121212211111221112212111212121221212121222212221112211111111111111111111", "positions_angstrom": [[5.265, 9.789, 6.386], [7.554, 5.764, 9.413], [2.265, 6.89, 12.78], [4.364, 3.748, 6.791], [8.69, 5.378, 10.544], [2.14, 5.412, 12.138], [2.082, 4.79, 7.442], [4.171, 7.804, 8.4], [0.012, 1.104, 7.113], [4.301, 7.974, 14.206], [4.382, 6.175, 8.119], [0.307, 8.926, 6.122], [2.952, 1.602, 7.596], [0.308, 9.188, 17.921], [7.395, 8.283, 10.667], [8.349, 0.443, 12.782], [1.346, 4.432, 13.209], [5.263, 8.869, 7.764], [10.151, 3.371, 11.48], [6.76, 7.134, 14.808], [6.665, 4.502, 8.912], [3.035, 9.48, 10.76], [1.785, 2.912, 9.349], [0.81, 10.486, 6.225], [3.478, 6.998, 15.3], [8.231, 9.89, 6.358], [1.263, 8.232, 12.723], [6.994, 5.577, 14.28], [3.591, 4.78, 11.876], [4.169, 2.13, 16.708], [0.596, 0.721, 8.611], [7.515, 0.292, 14.14], [9.842, 3.331, 14.215], [3.448, 6.298, 5.75], [4.139, 8.991, 5.46], [7.219, 8.053, 12.245], [4.09, 0.53, 16.567], [7.695, 2.247, 9.907], [2.056, 1.378, 8.929], [1.593, 8.859, 11.216], [8.975, 8.343, 10.001], [10.331, 7.619, 13.097], [6.629, 6.985, 10.004], [4.6, 2.762, 13.453], [10.169, 4.694, 10.511], [1.086, 1.702, 12.953], [1.498, 8.148, 5.33], [10.365, 4.466, 8.918], [0.308, 3.111, 12.976], [6.758, 9.815, 5.7], [2.825, 8.132, 7.541], [6.364, 3.106, 9.724], [8.307, 6.558, 8.211], [2.994, 7.885, 5.934], [3.841, 8.29, 9.918], [2.776, 0.353, 9.914], [4.931, 3.995, 12.473], [8.932, 0.849, 6.75], [6.871, 9.767, 10.39], [9.318, 9.075, 5.432], [3.603, 5.219, 7.011], [0.397, 2.699, 7.003], [4.455, 2.186, 7.398], [5.073, 0.924, 6.561], [5.678, 3.433, 11.142], [1.032, 5.513, 10.931], [5.297, 2.321, 8.797], [10.45, 8.149, 7.54], [1.056, 3.74, 8.111], [4.002, 9.908, 11.968], [9.045, 8.014, 8.369], [8.076, 9.159, 7.792], [2.003, 5.927, 23.433], [1.63, 9.42, 13.718], [8.998, 5.927, 23.43], [9.164, 9.346, 16.706], [7.974, 9.414, 14.992], [3.754, 5.487, 19.055], [2.103, 4.513, 19.851], [6.888, 7.437, 19.536], [8.992, 3.118, 23.489], [1.997, 0.677, 23.439], [0.25, 1.969, 23.067], [0.253, 0.715, 21.484], [1.461, 0.67, 14.636], [9.005, 9.806, 21.97], [9.003, 0.678, 23.441], [0.249, 3.441, 21.681], [3.75, 7.217, 23.065], [0.343, 2.176, 18.49], [4.563, 4.458, 17.503], [5.5, 8.367, 23.492], [7.234, 0.236, 19.077], [5.496, 0.676, 23.426], [0.969, 7.255, 17.545], [7.258, 0.71, 21.483], [2.001, 4.554, 21.962], [5.423, 4.582, 19.918], [5.632, 10.458, 16.63], [10.214, 4.566, 16.643], [7.225, 3.88, 19.302], [6.966, 4.682, 15.594], [8.996, 4.552, 21.964], [7.236, 5.963, 21.483], [0.38, 4.332, 18.804], [3.661, 8.988, 19.231], [1.647, 2.458, 15.709], [5.493, 4.557, 21.966], [2.003, 3.119, 23.49], [5.613, 9.651, 19.779], [2.001, 8.369, 23.491], [4.412, 7.56, 16.567], [1.885, 7.214, 15.647], [4.996, 7.231, 19.33], [7.255, 8.687, 21.68], [8.668, 0.595, 17.634], [5.496, 5.925, 23.444], [9.099, 4.141, 19.896], [3.738, 0.708, 21.478], [3.556, 5.389, 15.009], [5.501, 9.798, 21.962], [5.493, 3.117, 23.49], [10.303, 6.233, 18.67], [3.752, 8.684, 21.672], [7.364, 5.876, 18.545], [3.745, 1.968, 23.059], [3.054, 3.903, 16.273], [3.748, 3.431, 21.665], [7.499, 8.712, 18.025], [7.25, 7.216, 23.067], [0.253, 8.687, 21.67], [0.255, 5.964, 21.478], [7.243, 3.437, 21.671], [0.269, 0.336, 19.277], [0.253, 7.221, 23.061], [2.002, 9.805, 21.964], [3.755, 5.96, 21.481], [5.744, 8.664, 15.552], [8.043, 3.487, 17.507], [8.995, 10.091, 19.919], [7.246, 1.971, 23.061], [9.006, 8.367, 23.493], [2.577, 7.366, 18.787], [6.485, 2.019, 18.832], [2.047, 5.098, 17.488], [5.965, 10.188, 13.862], [5.335, 8.64, 12.608], [7.555, 1.581, 15.098], [10.489, 5.664, 14.703], [6.289, 2.774, 16.448], [3.471, 0.296, 15.064], [9.639, 7.34, 16.211], [4.409, 0.831, 13.321], [8.528, 5.78, 13.787], [3.301, 10.181, 17.674], [9.697, 2.38, 16.313], [1.978, 9.926, 19.883], [8.488, 7.808, 13.692], [8.434, 5.471, 16.971], [5.928, 5.117, 13.139], [8.535, 0.548, 10.694], [10.327, 0.229, 15.623]]}, "run_times": ["melt and quench of 2 cells with the learned potential PET-MAD, 64 runs (162 atoms): 3,751 to 5,517 s each on 4 vCPUs (AMD EPYC).", "r²SCAN relaxation, 128 runs (162 atoms): 134 to 1,151 s each on 16 vCPUs (AMD EPYC, Intel Xeon).", "HSE06 single point, 4 runs (162 atoms): 426 to 586 s each on 16 vCPUs (AMD EPYC)."]}